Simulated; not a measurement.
{"formula": "CaYAuSe3", "space_group": "Cmcm", "property": "band gap", "method": {"name": "HSE06, without phonons or spin–orbit coupling, but for the values that name the coupling", "program": "dft", "known_error": "In our tests on 150 semiconductors to which it gave 1 to 4 eV, HSE06 missed the measured gap by 0.3 eV on average, and was up to about 1 eV too narrow in ionic ones."}, "notes": ["The change that spin–orbit coupling makes to the gap is from HSE06 made self-consistent with it.", "In our tests on 16 gaps under 4 eV, HSE06 with the coupling was 0.2 eV narrower than measured on average, and it can be 1 eV narrower in an ionic crystal."], "structure": {"cell": {"a": 4.037, "b": 13.502, "c": 10.702}, "sites": [["Ca", "4c", 0, 0.2357, 0.25], ["Y", "4a", 0, 0, 0], ["Au", "4c", 0, 0.5292, 0.25], ["Se", "4c", 0, 0.9002, 0.25], ["Se", "8f", 0, 0.3541, 0.5601]], "relaxed_in": "r²SCAN", "starting_structure": "a calculated one from the Alexandria database"}, "values": {"band_gap_eV": 1.92, "gap_type": "direct", "valence_top_at": "Γ", "conduction_bottom_at": "Γ", "least_direct_gap_eV": 1.92, "band_gap_with_spin_orbit_eV": 1.84, "least_direct_gap_with_spin_orbit_eV": 1.84}, "ground_state": {"method": "r²SCAN", "program": "dft", "energy_above_hull_meV_per_atom": 97, "band_gap_eV": 1.5, "band_gap_with_spin_orbit_eV": 1.44, "magnetic_order": "none"}, "run_times": {"this_property": ["HSE06 single point with band energies (12 atoms, 81 k-points, bands at 7 k-points): 72 s on 16 vCPUs (Intel Xeon).", "HSE06 single point (12 atoms, 12 k-points): 22 s on 16 vCPUs (Intel Xeon).", "HSE06+SOC single point (12 atoms, 12 k-points): 85 s on 16 vCPUs (Intel Xeon).", "Together these used 48 vCPU-minutes."]}}